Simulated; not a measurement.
{"formula": "YB2", "space_group": "P6/mmm", "property": "Raman spectrum", "method": {"name": "harmonic modes at Γ, from force constants by perturbation theory in r²SCAN", "program": "The DFT code, with our own scripts for the modes and their symmetries", "known_error": "In our tests on 8 metals, half of 23 measured Raman lines were met within 2.1%, but three were 13 to 15% off."}, "notes": ["The lines' areas aren't calculated.", "The k-points can move a metal's low modes far: in our tests a denser mesh raised one by half in one metal, and made a large imaginary one real in another."], "caution": "Some of these results are doubtful; see the notes after them.", "values": {"lines_allowed_by_symmetry": 1, "strongest_line_cm-1": 601, "strongest_line_percent_of_area": null, "strongest_line_efficiency_1e-9_per_cm_per_sr": null, "total_efficiency_1e-9_per_cm_per_sr": null, "lines": [{"frequency_cm-1": 601, "symmetry": "E2g", "kinetic_energy_and_motion": "B 100%; stretches B–B"}], "optical_modes_by_where_symmetry_allows_them": {"Raman": "E2g", "infrared": "A2u + E1u", "neither Raman nor infrared": "B1g"}}, "structure": {"cell": {"a": 3.299, "c": 3.866}, "sites": [["Y", "1a", 0, 0, 0], ["B", "2d", "1/3", "2/3", 0.5]], "relaxed_in": "r²SCAN", "starting_structure": "a measured one from the Crystallography Open Database"}, "ground_state": {"method": "r²SCAN", "program": "dft", "energy_above_hull_meV_per_atom": 0, "magnetic_order": "none"}, "notes_on_the_results": {"notes": ["In r²SCAN the crystal has no gap, so any laser would be in resonance.", "A separate calculation of its harmonic spectrum, by frozen waves, found no imaginary mode at its own wavevectors."]}, "run_times": {"this_property": ["r²SCAN DFPT Γ-point phonons with their ground state (3 atoms, 6,800 k-points): 28 s on 16 vCPUs (AMD EPYC)."]}}